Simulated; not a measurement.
{"formula": "Ag2Mo3OSe6", "space_group": "P-62m", "property": "Bader charges", "method": {"name": "r²SCAN, with Bader's analysis of the density", "program": "our DFT code", "known_error": "In our tests on over 100 crystals, our DFT code's and VASP's mean charges of an element differed by 0.01 e in the median, and by about 0.3 e at most, in perchlorates, where our DFT code's match a calculation with all the electrons."}, "notes": ["Sites are numbered by element in the order of the structure's list, and are given only where an element's atoms differ by 0.05 e or more.", "A Bader charge is not an oxidation state: in a salt it's usually smaller, and in an alloy it also counts how the atoms share the space.", "Our own script averages the atoms' charges, and gives any maximum of the density on a bond between two like atoms of a non-metal or metalloid to those atoms.", "Electrons between the atoms, as in an electride, count as an atom's unless the density has a maximum there.", "The remaining notes are on the crystal's structure and ground state.", "r²SCAN can give a metal moments that are too large, or that the real one lacks, and can choose the wrong order."], "caution": "The crystal's structure or ground state is in some doubt; see the notes after the results.", "structure": {"cell": {"a": 5.744, "c": 8.211}, "sites": [["Ag", "2c", "1/3", "2/3", 0], ["Mo", "3g", 0.3039, 0, 0.5], ["O", "1a", 0, 0, 0], ["Se", "2e", 0, 0, 0.2783], ["Se", "4h", "1/3", "2/3", 0.3074]], "relaxed_in": "r²SCAN", "starting_structure": "a calculated one, made by putting other elements into a structure from the Materials Project or the Crystallography Open Database and relaxing it with the learned potential PET-OMat"}, "values": {"mean_charges_e": {"Ag": 0.38, "Mo": 1.01, "O": -0.86, "Se": -0.49}, "charges_of_unlike_sites_e": {"Se1": -0.29, "Se2": -0.59}, "mean_basin_volumes_Å3": {"Ag": 23.3, "Mo": 14.0, "O": 17.5, "Se": 21.4}}, "ground_state": {"method": "r²SCAN", "program": "our DFT code", "energy_above_hull_meV_per_atom": 470, "magnetic_order": "antiferromagnetic", "kind_of_order_is_decided_in_this_method": false}, "notes_on_the_results": {"notes": ["The remaining notes are on the crystal's structure and ground state.", "The magnetic order is undecided, since the lowest states are too close to rank with confidence."]}, "run_times": {"this_property": ["Our DFT code, r²SCAN single point with Bader charges (24 atoms, 300 k-points, spin-polarised): 6.4 min on 16 vCPUs (AMD EPYC)."]}}